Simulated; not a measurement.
{"formula": "Rb3NaCe2Te6", "space_group": "C2/m", "property": "refractive index and optical absorption", "method": {"name": "r²SCAN with spin–orbit coupling, by independent particles, with the shift that would give HSE06's gap without the coupling, and without excitons, local fields or phonons", "program": "dft", "known_error": "In our tests it missed 15 measured gaps of compounds of Tl, Pb or Bi by 0.4 eV on average, mostly too low, and eight refractive indices were 4% too high."}, "notes": ["Each transition is smeared by 0.1 eV, which limits how well an onset is placed.", "r²SCAN misplaces the f levels of Ce, so the transitions from or to them are unreliable.", "The remaining notes are on the crystal's structure and ground state.", "r²SCAN leaves the 4f electron of trivalent Ce at the Fermi level, which can make an insulator a metal. A partly filled 4f shell has several states in r²SCAN, and a calculation can end in one that is up to 0.1 eV per atom above the lowest.", "Without spin–orbit coupling, a narrow gap in r²SCAN+rVV10 of a compound of Sb, Te, Hg or Tl can be too wide as well as too narrow.", "With spin–orbit coupling a gap in r²SCAN+rVV10 is usually too narrow, so it needn't be nearer the real one than the gap without."], "caution": "The crystal's structure or ground state is in some doubt; see the notes after the results.", "structure": {"cell": {"a": 7.982, "b": 13.817, "c": 8.754, "beta": 107.56}, "sites": [["Rb", "2a", 0, 0, 0], ["Rb", "4g", 0, 0.3417, 0], ["Na", "2d", 0, 0.5, 0.5], ["Ce", "4h", 0, 0.1676, 0.5], ["Te", "4i", 0.216, 0, 0.6993], ["Te", "8j", 0.2443, 0.3239, 0.7043]], "relaxed_in": "r²SCAN+rVV10", "starting_structure": "a calculated one from the Alexandria database"}, "values": {"refractive_index_at_long_wavelengths": 2.63, "electronic_permittivity": 6.94, "refractive_index_at_589_nm": 2.55, "refractive_index_at_589_nm_by_polarisation": {"along b": 2.56, "along a": 2.59, "perpendicular to the ab plane": 2.61}, "birefringence_at_long_wavelengths": 0.312, "birefringence_at_589_nm": 0.046, "abbe_number": null, "onset_of_direct_absorption_at_1_per_μm_eV": 1.35, "onset_above_band_gap_eV": 0.08, "onset_of_direct_absorption_at_10_per_μm_eV": 1.66, "direct_absorption_at_589_nm_per_μm": 27, "efficiency_of_an_ideal_solar_cell_0.5_μm_thick_by_direct_absorption_percent": 31.2}, "ground_state": {"method": "r²SCAN+rVV10", "program": "dft", "energy_above_hull_meV_per_atom": 50, "magnetic_order": "none"}, "notes_on_the_results": {"notes": ["Every transition is moved up by 0.57 eV, which without the coupling would make the least direct gap 1.45 eV, as in HSE06. The coupling narrows r²SCAN's least direct gap by 0.18 eV, to 0.71 eV, which the shift makes 1.27 eV. It narrows r²SCAN's band gap by 0.18 eV, and the same change turns the 1.45 eV in HSE06 into 1.27 eV.", "Some polarisation reaches 1 per μm at 1.34 eV, and at 1.46 eV all of them do, a spread of 0.13 eV. The first polarisation lies along b and the last perpendicular to the ab plane, 90° apart.", "Up to 8 eV, the mean ε₂, smoothed by 0.1 eV, has peaks of 6.7 at 2.0 eV, 6.2 at 4.0 eV and 6.0 at 6.0 eV.", "Light of 589 nm lies above the direct gap, so the index there is the real part of a complex one, which we haven't tested and which can change fast with the wavelength. The mean index doesn't rise from 656 nm to 486, where it is 3.10 and 2.22, so it has no Abbe number.", "Sunlight (AM1.5G) offers 36.6 mA/cm² above the band gap of 1.27 eV, of which a film 500 nm thick on a mirror, with no reflection at its front, absorbs 34.7. With only the radiative loss of a perfect absorber with that gap, a film's efficiency would be 31.2%.", "Without the coupling, by the same functional and shift, absorption would reach 1 per μm at 1.51 eV, which is 0.06 eV above its band gap of 1.45 eV; the spread between polarisations would be 0.11 eV; at 589 nm the absorption would be 24 per μm and the index 2.74; a film's efficiency would be 30.9%.", "HSE06's own gap with the coupling is 1.14 eV, where this spectrum takes 1.27.", "The remaining notes are on the crystal's structure and ground state.", "Its Ce comes out tetravalent, with no moment, which is doubtful in a compound without N, O, F or Cl: in our tests Ce was trivalent in all 30 such compounds that had a gap and a measured structure, though most of their formulas ask for that. So the real crystal, if it exists, may have moments on Ce, and then a narrower gap or none, whatever the method's usual error."]}, "run_times": {"this_property": ["r²SCAN single point, 2 runs (12 atoms): 13 s (3×3×3 k-mesh) and 41 s (100 k-points) on 4 vCPUs (Intel Xeon).", "r²SCAN single point with band energies, 2 runs (12 atoms, 63 k-points): 15 s (bands at 46 k-points) and 24 s (bands at 118 k-points) on 16 vCPUs (Intel Xeon).", "HSE06 single point with band energies (12 atoms, 36 k-points, bands at 4 k-points): 1.8 min on 32 vCPUs (Intel Xeon).", "r²SCAN+SOC single point with band energies (12 atoms, 32 k-points, with a search for the band edges over many further k-points): 26 s on 16 vCPUs (Intel Xeon).", "r²SCAN+SOC single point with independent-particle optics (12 atoms, 63 k-points, 504-point k-mesh for the optics, 204 empty bands): 46 min on 32 vCPUs (Intel Xeon).", "r²SCAN single point with independent-particle optics (12 atoms, 63 k-points, 504-point k-mesh for the optics, 180 bands): 99 s on 16 vCPUs (Intel Xeon).", "r²SCAN single point with independent-particle optics (12 atoms, 84 k-points, 180 bands, k·p interpolation between the k-points): 2.9 min on 4 vCPUs (Intel Xeon).", "Together these used 27 vCPU-hours."]}}